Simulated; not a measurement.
{"formula": "HoTl", "space_group": "Pm-3m", "property": "relaxed structure and formation energy", "method": {"name": "r²SCAN", "program": "our DFT code", "known_error": "On compounds of trivalent lanthanides with 4f in the core in our tests, it missed measured volumes by 1.5% and five formation enthalpies by 0.1 eV per atom on average. Its competing phases and elements may have used one too. Put on one zero, their energies agreed within 0.13 meV per atom in nine of ten, but about one magnetic run in fifty ended in another state."}, "notes": ["A learned potential took the relaxation's first steps, and DFT finished it. No distortion of lower symmetry was looked for, except any that an order of spins or orbitals brings, so the crystal may be unstable against one.", "The values with spin–orbit coupling rest on a further run, with no atom moved. All the others leave it out. In our tests on six compounds, our DFT code and VASP differed by 0.01 eV per atom on average in the coupling's effect on the formation energy. The coupling's change in the states at the Fermi level is from a coarse mesh of k-points, which in our tests left it up to 0.06 per eV per atom off.", "The hull is built from a list of measured and predicted phases of these elements, in the same method. Most of those were relaxed by a learned potential and then loosely by DFT, which in a few left the potential's cell as it was.", "The states at the Fermi level are averaged over about 0.1 eV.", "A real form can lie above another if it is made at high pressure or temperature. DFT can also misrank two forms, as r²SCAN puts rutile above anatase, and hcp Co above bcc.", "Ho is calculated as trivalent, with its 4f electrons held in the core, so their moment and levels are left out. Its PAW file is pslibrary's, regenerated with an added f projector that was set by agreement with VASP.", "Its values with spin–orbit coupling are our DFT code's without it, plus the changes that VASP finds in r²SCAN, since our DFT code can't add it with our PAW files that hold 4f electrons in the core."], "structure": {"cell": {"a": 3.75}, "sites": [["Ho", "1a", 0, 0, 0], ["Tl", "1b", 0.5, 0.5, 0.5]], "relaxed_in": "r²SCAN", "before_relaxation": {"source": "a measured one from the Crystallography Open Database", "space_group": "Pm-3m", "cell": {"a": 3.735}, "sites": [["Ho", "1a", 0, 0, 0], ["Tl", "1b", 0.5, 0.5, 0.5]]}}, "values": {"formation_energy_eV_per_atom": -0.425, "energy_above_hull_meV_per_atom": 18, "band_gap_eV": 0.0, "states_at_fermi_level_per_eV_per_atom": 0.71, "unenhanced_sommerfeld_coefficient_mJ_per_K2_per_mol_of_atoms": 1.66, "density_g_per_cm3": 11.63, "volume_Å3_per_atom": 26.36, "magnetic_order_without_4f_moments": "none", "formation_energy_with_spin_orbit_eV_per_atom": -0.469, "band_gap_with_spin_orbit_eV": 0.0, "states_at_fermi_level_with_spin_orbit_per_eV_per_atom": 0.69, "dimensions_of_bonding": 3, "is_polar": false, "nearest_neighbours_Å": {"Ho–Tl": 3.25}, "neighbours": {"Ho": "8 Tl at 3.25 Å and 6 Ho at 3.75 Å", "Tl": "8 Ho at 3.25 Å and 6 Tl at 3.75 Å"}, "lowest_mixture_of_other_formulas": [{"formula": "Ho3Tl4", "space_group": "R-3", "share_of_atoms": 0.583, "formation_energy_eV_per_atom": -0.399, "structure_is_from": "Alexandria"}, {"formula": "Ho3Tl2", "space_group": "I4/mcm", "share_of_atoms": 0.417, "formation_energy_eV_per_atom": -0.47, "structure_is_by_analogy": true}], "energy_above_that_mixture_meV_per_atom": 4}, "measured": ["Measured at an unlisted temperature: a = 3.735 Å (Iandelli and Palenzona, Journal of the Less-Common Metals 9, 1, 1965; COD 1523870). The relaxed volume is 1.2% larger.", "Measured: volume 25.74 Å³/atom (diffraction).", "Measured: volume 26.05 Å³/atom (diffraction)."], "notes_on_the_results": {"notes": ["The formation energy is relative to hcp Ho (with weak ferromagnetic 5d moments in r²SCAN; another order or stacking of that metal may lie slightly lower) and hcp Tl.", "The crystal lies 18 meV per atom above another structure of this formula, one built by analogy with a form of HoGa, in space group Cmcm. That structure has a formation energy of −0.443 eV per atom and 27.8 Å³ per atom, and is listed with 4 atoms in its primitive cell. On its own mesh of k-points, that structure's gap is zero in r²SCAN.", "The relaxed crystal is itself among the listed phases, one from the Materials Project, and the Materials Project or the COD lists a sample in its space group.", "Formation energies here have false steps from one lanthanide to the next. The energy above the hull mostly cancels these steps. These calculations overstate the lanthanides' contraction. In our r²SCAN tests against measured cells, insulators' volumes were typically 2% too large with Pr or Nd and 1 to 2% too small with Dy to Tm, against 0.5% too large with Y, La or Lu.", "No lower state came from starting with parallel or opposed spins. The first, coarse run had moments, which died in the relaxation.", "In r²SCAN the crystal came out without moments, but a metal with much Ho can have a lower state with weak 5d moments, as the element has. Its formation energy, and any height above the hull, would then be slightly too high."]}, "run_times": {"relaxation_and_ground_state": ["Our DFT code, r²SCAN single point, 9 runs: from 6 s (2 atoms, 11×11×11 k-mesh, light settings) to 12 s (4 atoms, 512 k-points, spin-polarised, light settings) on 4 vCPUs (AMD EPYC), summing to 72 s.", "Our DFT code, r²SCAN relaxation, 3 runs (2 atoms): from 11 s (4,000 k-points, 3 steps) to 18 s (13×13×13 k-mesh, spin-polarised, 4 steps) on 4 vCPUs (AMD EPYC), summing to 45 s.", "Our DFT code, r²SCAN single point with band energies (2 atoms, 864 k-points, bands at 146 k-points): 8 s on 4 vCPUs (AMD EPYC)."]}}